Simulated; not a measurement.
{"subject": "Diffusion of one Cr adatom on bare TiN(111), ending in Ti", "series": ["Adatoms on bare TiN(111), ending in Ti, in which the adatom changes", "Cr adatoms on bare faces of compounds and semiconductors, in which the substrate changes"], "substrate": "The cell has Ti₄₈N₃₆O₁₂ and one adatom, in 10.35 × 10.35 Å at 120°, and is 23.7 Å high. The slab was cut from the bulk crystal, with 7 atomic layers, of which 4 are Ti. The lowest 3 are held at the bulk's places. A held layer of O covers its back. Its lattice constants are r²SCAN+rVV10's. This slab's lowest state is magnetic in r²SCAN+rVV10, and more weakly so in RPBE, which wasn't checked against a measurement. In rev-vdW-DF2 the slab's moments of over 0.3 μB are all parallel. The clean slab was relaxed in each semilocal method, also from one random shake, which found nothing lower by over 0.02 eV.", "method": {"rev-vdW-DF2": "Plane-wave PAW in the DFT code, with a cutoff of 510 eV (the middle of a smooth one), 3 × 3 k-points centred on Γ, Gaussian smearing of 0.15 eV extrapolated to zero, and a dipole correction. Spin is collinear, with a free moment. Each site and saddle is converged to 0.03 eV/Å on DFT's own forces, and each saddle's DFT curvature along its path is negative or nearly zero, unless a doubt says otherwise. Forces had an SCF tolerance of 1e-6 eV an atom, which is looser than the default. Each energy had the default, and the program's search for lower electronic states. In a magnetic slab that search keeps the order of the slab's moments.", "r²SCAN+rVV10": "Converged in the same way in the same cell, with a cutoff of 570 eV. rev-vdW-DF2's points didn't give its barriers, so it had a search of its own, from those paths.", "RPBE": "Converged in the same way in the same cell, with a cutoff of 510 eV. Its points began at rev-vdW-DF2's, and it had no search of its own for other sites or paths.", "search": "The learned potential PET-MAD-S v1.6.0, corrected to this case's 30 rev-vdW-DF2 points, proposed the structures. From 6 unlike places it found 2 sites and traced 2 paths between sites. Exchange with the surface's atoms isn't covered. Every energy here is DFT's, but which sites a saddle joins, and the stability of each point in other directions, rest on that corrected potential.", "left_out": "The energies have no zero-point or thermal part, and no spin–orbit coupling. The cell is neutral, and the surface has no defects but those named."}, "known_errors": ["Against 87 measured barriers on flat faces, mostly of metals, r²SCAN+rVV10's median error is 26% (0.08 eV), more often too high than too low, which misses our mark of 20%. Between cases that share an adatom or a substrate and differ by over 0.1 eV, it has the right order in 169 of 186 pairs, with a mean error of 47% of the mean difference. The measurements have errors too, and those of different laboratories sometimes differ severalfold. Only 9 of them aren't on metals (Ge(001), Si(001), TiO2(110), graphene), and there the median error is 31% (0.09 eV), or 26% in PBEsol.", "Against 26 measured adsorption energies of metal atoms, nearly all on metals, r²SCAN+rVV10's median error is 26% (0.53 eV; always guessing the measured median gives 15%), and it binds too strongly in 21. That misses our mark of 10%.", "A harder search from other starts, begun on another potential, was made for 19 random cases of this sort (4 slower ones, on the less symmetric faces above all, had not ended, and may do worse). It changed 1 of 18 barriers by over 0.03 eV (+0.12 eV), and 3 more had a value in only one of the searches. Rearranged structures are only met by chance, and it met one over 0.1 eV below the usual search's lowest in 4 of those cases. In one its lowest site was 0.1 eV (3%) lower.", "Thicker or wider slabs of this sort weren't tried with an adatom."], "meanings": "An adsorption energy is from the clean slab and the free atom, and is negative where the atom binds. A barrier for hopping is the highest saddle on the lowest route that was found from the adatom's lowest site to a copy of it, less that site's energy. A structure counts as rearranged, and not as a site, if an atom of the slab has left its place, or if the adatom lies over 2 Å below where it would touch the slab from above (by covalent radii).", "doubts": ["Some of these results are doubtful; see the notes after them."], "energies_eV": {"barrier for hopping, in the easiest direction": {"rev-vdW-DF2": 0.119, "r²SCAN+rVV10": 0.102, "RPBE": 0.101}, "adsorption energy": {"rev-vdW-DF2": -3.215, "r²SCAN+rVV10": -3.073, "RPBE": -2.762}}, "agreement_between_methods": ["The barrier for hopping spans 0.018 eV among these 3 methods, or 17% of their mean size.", "The adsorption energy spans 0.453 eV among these 3 methods, or 15% of their mean size.", "They agree on the sign of each energy that more than one of them gives."], "rates_per_second": {"about": "At 25, 100, 250 and 400 °C, for crossing one copy of that saddle from the site that its barrier counts from, by transition-state theory with no tunnelling or recrossing. Every method takes rev-vdW-DF2's prefactors, which treat the adatom alone, on a held slab, as a quantum harmonic oscillator. The prefactors haven't been checked against measurements, and an error of 0.1 eV in a barrier changes a rate 49-fold at 25 °C and 5.6-fold at 400 °C.", "hopping, in the easiest direction": {"prefactor": "2.1e12, 2.1e12, 2.1e12, 2.1e12 (from vibrations of 2.1, 2.1 and 5.1 THz at the site, and 2.2 and 4.9 THz across the saddle)", "note": "The barrier is under 3 kT from 250 °C in rev-vdW-DF2, r²SCAN+rVV10 and RPBE. The motion is then no longer by separate hops, and the rate is only a scale.", "rev-vdW-DF2": "2.0e10, 5.1e10, 1.5e11, 2.7e11", "r²SCAN+rVV10": "3.9e10, 8.7e10, 2.2e11, 3.6e11", "RPBE": "4.1e10, 9.0e10, 2.2e11, 3.6e11", "fastest_over_slowest": "2, 1.8, 1.5, 1.4"}}, "routes_in_rev-vdW-DF2": {"barrier for hopping, in the easiest direction": "Routes of this height span the whole plane. On the corrected potential one of them has 2 moves, of 1.7 and 1.7 Å, and advances by (0.0, 3.0) Å."}, "sites_and_saddles_in_rev-vdW-DF2": {"lowest site": {"nearest_neighbours_A": "3 Ti at 2.65", "height_over_the_clean_slab's_outermost_atom_A": 2.03, "most_displaced_atom_of_the_slab": "Ti, by 0.04 Å", "adatom's_Bader_charge_e": -0.43, "adatom's_Hirshfeld_moment_muB_along_the_top_layer's": -3.8, "change_in_the_work_function_eV": -0.49, "atoms_around_the_adatom_A": "Cr 0.00 0.00 0.00; Ti 0.84 -1.46 -2.04; Ti 0.84 1.46 -2.04; Ti -1.69 0.00 -2.04; N 1.72 0.00 -3.18; N -0.87 -1.50 -3.18; N -0.87 1.50 -3.17; Ti 3.42 0.00 -2.01; Ti -1.72 -2.96 -2.01; Ti -1.72 2.96 -2.01"}, "saddle of the hop": {"energy_over_the_lowest_site_eV": 0.119, "nearest_neighbours_A": "1 Ti at 2.58, 1 Ti at 2.59, 1 Ti at 3.07", "height_over_the_clean_slab's_outermost_atom_A": 2.07, "most_displaced_atom_of_the_slab": "N, by 0.07 Å", "adatom's_Bader_charge_e": -0.35, "adatom's_Hirshfeld_moment_muB_along_the_top_layer's": -3.92, "change_in_the_work_function_eV": -0.51, "adatom's_rough_share_of_the_motion_along_the_path": 0.98, "atoms_around_the_adatom_A": "Cr 0.00 0.00 0.00; Ti -0.23 1.46 -2.11; Ti -0.23 -1.48 -2.11; Ti 2.29 -0.01 -2.05; N 0.63 -0.01 -3.25; Ti -2.77 -0.01 -2.03; N -1.97 1.48 -3.19; N -1.97 -1.51 -3.19"}, "other site 1": {"energy_over_the_lowest_site_eV": 0.1, "nearest_neighbours_A": "1 Ti at 2.65, 2 Ti at 2.72", "height_over_the_clean_slab's_outermost_atom_A": 2.08, "most_displaced_atom_of_the_slab": "N, by 0.07 Å", "adatom's_Bader_charge_e": -0.33, "adatom's_Hirshfeld_moment_muB_along_the_top_layer's": -3.96, "change_in_the_work_function_eV": -0.51, "atoms_around_the_adatom_A": "Cr 0.00 0.00 0.00; Ti 1.61 0.00 -2.11; Ti -0.93 1.46 -2.09; Ti -0.93 -1.46 -2.09; N -0.09 0.00 -3.26; Ti 1.63 2.96 -2.06; Ti 1.63 -2.97 -2.06; Ti -3.51 0.00 -2.06"}}, "in_the_other_searches": {"r²SCAN+rVV10": {"lowest site": {"nearest_neighbours_A": "1 Ti at 2.72, 2 Ti at 2.73", "size_of_the_adatom's_moment_muB": 4.31}, "saddle of the easiest hop": {"nearest_neighbours_A": "1 Ti at 2.63, 1 Ti at 2.67", "size_of_the_adatom's_moment_muB": 4.38}}}, "clean_surface": {"work_function_eV": {"rev-vdW-DF2": 4.71, "r²SCAN+rVV10": 4.57, "RPBE": 4.34}, "top_layer's_d_band_centre_from_the_Fermi_level_eV": {"rev-vdW-DF2": {"Ti": 1.06}}, "largest_Hirshfeld_moment_of_an_atom_muB": {"rev-vdW-DF2": 0.62, "r²SCAN+rVV10": 0.79, "RPBE": 0.7}}, "free_atom": {"moment_muB": {"rev-vdW-DF2": 6.0, "r²SCAN+rVV10": 6.0, "RPBE": 6.0}}, "notes_on_the_results": {"doubts": ["For the lowest site, saddle of the hop and other site 1, the program warned in rev-vdW-DF2 that it couldn't confirm the electronic state as the lowest.", "For the lowest site and saddle of the hop, the program warned in r²SCAN+rVV10 that it couldn't confirm the electronic state as the lowest.", "For the lowest site, saddle of the hop and other site 1, the program warned in RPBE that it couldn't confirm the electronic state as the lowest."]}, "run_times": ["r²SCAN+rVV10 relaxation of a clean slab (96 atoms): 1,383 s on 16 vCPUs (AMD EPYC).", "rev-vdW-DF2 relaxation of a clean slab, 2 runs (96 atoms): 55 to 459 s each on 16 vCPUs (AMD EPYC).", "search for sites and paths on the learned potential PET-MAD-S v1.6.0 (97 atoms): 134 s on 8 vCPUs (AMD EPYC).", "rev-vdW-DF2 single points that steer the search in the DFT code, 3 runs (97 atoms): 204 to 988 s each on 16 vCPUs (AMD EPYC, AMD EPYC 9755).", "search for sites and paths on the learned potential PET-MAD-S v1.6.0, corrected to the DFT points so far, 5 runs (97 atoms): 143 to 276 s each on 8 vCPUs (AMD EPYC, Intel Xeon).", "rev-vdW-DF2 points that settle a minimum, and its search for lower states, in the DFT code, 2 runs (97 atoms): 1,030 to 2,679 s each on 16 vCPUs (AMD EPYC, Intel Xeon 6975P-C).", "rev-vdW-DF2 points that settle a saddle, and its search for lower states, in the DFT code, 2 runs (97 atoms): 1,208 to 1,559 s each on 16 vCPUs (AMD EPYC, Intel Xeon Platinum 8488C).", "rev-vdW-DF2 single point of a clean slab, with the search for lower states, in the DFT code (96 atoms): 538 s on 16 vCPUs (AMD EPYC).", "rev-vdW-DF2 states of a free atom in the DFT code (1 atoms): 26 s on 8 vCPUs (AMD EPYC).", "rev-vdW-DF2 single points for the adatom's vibrations in the DFT code, 2 runs (97 atoms): 734 to 980 s each on 16 vCPUs (AMD EPYC 9755).", "r²SCAN+rVV10 single point of a clean slab, with the search for lower states, in the DFT code (96 atoms): 1,180 s on 16 vCPUs (AMD EPYC).", "r²SCAN+rVV10 states of a free atom in the DFT code (1 atoms): 37 s on 8 vCPUs (AMD EPYC).", "r²SCAN+rVV10 points that settle a minimum, and its search for lower states, in the DFT code, 2 runs (97 atoms): 2,944 to 3,396 s each on 32 vCPUs (AMD EPYC 9755, Intel Xeon).", "r²SCAN+rVV10 points that settle a saddle, and its search for lower states, in the DFT code (97 atoms): 1,482 s on 32 vCPUs (AMD EPYC).", "r²SCAN+rVV10 single points that steer the search in the DFT code (97 atoms): 2,993 s on 16 vCPUs (Intel Xeon).", "r²SCAN+rVV10 points that settle a saddle, and its search for lower states, in the DFT code (97 atoms): 8,845 s on 16 vCPUs (Intel Xeon).", "RPBE relaxation of a clean slab, 2 runs (96 atoms): 45 to 466 s each on 16 vCPUs (AMD EPYC).", "RPBE single point of a clean slab, with the search for lower states, in the DFT code (96 atoms): 516 s on 16 vCPUs (AMD EPYC).", "RPBE states of a free atom in the DFT code (1 atoms): 25 s on 8 vCPUs (AMD EPYC 9755).", "RPBE points that settle a minimum, and its search for lower states, in the DFT code, 2 runs (97 atoms): 1,386 to 2,278 s each on 16 vCPUs (AMD EPYC, Intel Xeon).", "RPBE points that settle a saddle, and its search for lower states, in the DFT code (97 atoms): 1,735 s on 16 vCPUs (Intel Xeon)."]}